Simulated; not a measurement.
{"material": "PtAl₂ on InGaP₂(110)", "family": "metallic compounds on III–V and II–VI semiconductors", "design": {"semiconductor": "InGaP2", "face": "(110)", "contact": "PtAl2"}, "name": "PtAl₂ on InGaP₂(110)", "semiconductor": "InGaP2", "semiconductor_face": "(110)", "contact": "PtAl2", "contact_structure": "relaxed from COD 9009032", "contact_space_group": "Fm-3m", "spin": "none, so any magnetic order is left out", "terminating_element": null, "segregated_element": null, "method": "Periodic cells of alternating semiconductor and contact, each with two interfaces and its own orientation of the contact, which takes the strain. The learned potential PET-MAD chose each cell's endings and arrangement. Our DFT code then relaxed all but the semiconductor's middle in r²SCAN (PAW, 480 eV). A barrier joins r²SCAN's Fermi level to the bulk's HSE06 band edges through the electrostatic potential in that middle, with spin–orbit coupling in the valence edge. It and the interface energy are means of the cell's two interfaces. The interface energy is against the bulk semiconductor and the strained contact, whose strain energy is the learned potential's, at the chemical potentials given, which are in the middle of any range that is left free, and against the pure element for any added atoms. That with no reservoir has each cell at the potentials that favour it least, of those that the two crystals allow with the difference between the two mixed elements held as given. A relaxation has settled once its forces are under 0.12 eV/Å and the next step promises under 0.03 eV, or once they are under 0.35 eV/Å and two steps have gained under 0.03 eV.", "check_against_measurements": {"summary": "This method failed its comparison with measurements on such contacts. Against 47 published barriers of cleanly laid contacts on III–V crystals, nearly all pure metals and two on an antimony-covered face, it was 0.30 eV off (root mean square), and 0.19 eV too low on average. The difference between two contacts on one crystal was 0.22 eV off, which is worse than the 0.17 eV of predicting none, though the difference between two semiconductors under one metal did beat that. These compounds, the ordered alloys and interface energies are unchecked. So these values are this method's, and aren't known to be a real contact's.", "properties": {}}, "notes": ["every interface is clean and at 0 K; the search lets the outer 3 to 4 Å of each crystal mix, which for a reactive metal can take up most or all of the contact, as that may be only 11 Å thick", "the search is short and can miss the lowest arrangement, and the barriers have no image lowering or band bending", "the k-mesh is shifted to leave out the zone's centre, so states at a band's very edge aren't sampled; a negative barrier means that the Fermi level lies in the band, and its size is rough", "VASP supplied the band edges' small steps from the k-mesh to the true extrema, and the spin–orbit shift", "the two mixed elements' chemical potentials differ as the energies of formation of InP and GaP do, or as nearly as the contact allows", "InGaP₂ is an ordered crystal, which stands for the alloy with equal parts"], "electron_barrier_eV": 0.79, "hole_barrier_eV": 0.95, "hse06_band_gap_eV": 1.73, "interface_energy_J_per_m2": 0.87, "interface_energy_with_no_reservoir_J_per_m2": 1.09, "values_are": "means over the cells", "cells_without_a_result": 0, "barrier_standard_error_eV": 0.08, "barrier_standard_error_is": "from the 0.14 eV by which such a contact's cells usually scatter", "chemical_potentials_against_the_elements_eV": {"In": -0.35, "Ga": -0.64, "P": -0.35, "Pt": -1.45, "Al": -0.73}, "cells": [{"contact_face": "(110)", "contact_strains_percent": [-3.2, -4.2], "area_angstrom2": 45.7, "formula": "Al28Ga16In14P30Pt14", "electron_barrier_eV": 0.68, "hole_barrier_eV": 1.06, "interface_energy_J_per_m2": 0.62, "k_mesh": [4, 4, 1], "largest_force_eV_per_angstrom": 0.045, "relaxation_settled": true, "thickest_mixed_layer_angstrom": 0.0, "contact_atoms": 42, "contact_atoms_over_3.6_angstrom_from_the_semiconductors": 30, "structure_from_the_learned_potential": {"lattice_angstrom": [[4.002, 5.714, 0.0], [-4.002, 5.714, 0.0], [3.969, 0.003, 45.115]], "species": ["Al", "Al", "Pt", "Pt", "Al", "Al", "Pt", "Pt", "Al", "Al", "Al", "Al", "P", "P", "Ga", "Ga", "In", "In", "P", "P", "P", "P", "Ga", "Ga", "In", "In", "P", "P", "Ga", "P", "Ga", "P", "P", "In", "P", "In", "Ga", "P", "Ga", "P", "P", "In", "P", "In", "Ga", "P", "Ga", "P", "P", "In", "P", "In", "Ga", "P", "Ga", "P", "P", "P", "In", "In", "Ga", "Ga", "P", "P", "P", "P", "In", "In", "Ga", "Ga", "P", "P", "Al", "Al", "Al", "Al", "Pt", "Pt", "Al", "Al", "Pt", "Pt", "Al", "Al", "Al", "Al", "Al", "Al", "Pt", "Pt", "Al", "Al", "Al", "Al", "Pt", "Pt", "Al", "Al", "Al", "Al", "Pt", "Pt"], "cartesian_positions_angstrom": [[0.016, 11.101, -18.297], [0.016, 5.387, -18.297], [2.017, 6.86, -18.202], [-1.986, 6.86, -18.202], [0.015, 2.652, -18.178], [0.015, 8.366, -18.178], [0.017, 4.149, -16.108], [0.017, 9.863, -16.108], [2.018, 8.363, -16.099], [-1.984, 8.363, -16.099], [-1.982, 5.55, -16.076], [2.02, 5.55, -16.076], [2.018, 7.052, -14.06], [-1.984, 7.052, -14.06], [0.016, 11.32, -14.004], [0.016, 5.607, -14.004], [2.013, 8.595, -12.014], [-1.99, 8.595, -12.014], [0.012, 4.414, -11.97], [0.013, 10.128, -11.97], [2.009, 7.015, -10.027], [-1.993, 7.015, -10.027], [0.008, 5.71, -9.974], [0.008, 11.424, -9.974], [-1.996, 8.566, -8.007], [2.006, 8.566, -8.007], [0.005, 4.402, -7.996], [0.005, 10.115, -7.996], [4.002, 5.714, -6.003], [-2.001, 7.021, -6.003], [0.0, 5.714, -6.003], [2.001, 7.021, -6.003], [0.0, 10.119, -4.002], [2.001, 2.857, -4.002], [0.0, 4.406, -4.002], [-2.001, 2.857, -4.002], [4.002, 5.714, -2.001], [-2.001, 7.021, -2.001], [0.0, 5.714, -2.001], [2.001, 7.021, -2.001], [0.0, 10.119, 0.0], [2.001, 2.857, 0.0], [0.0, 4.406, 0.0], [-2.001, 2.857, 0.0], [4.002, 5.714, 2.001], [-2.001, 7.021, 2.001], [0.0, 5.714, 2.001], [2.001, 7.021, 2.001], [0.0, 10.119, 4.002], [2.001, 2.857, 4.002], [0.0, 4.406, 4.002], [-2.001, 2.857, 4.002], [4.002, 5.714, 6.003], [-2.001, 7.021, 6.003], [0.0, 5.714, 6.003], [2.001, 7.021, 6.003], [-0.004, 10.11, 7.993], [-0.004, 4.397, 7.993], [-2.005, 8.561, 8.009], [1.997, 8.561, 8.009], [-0.008, 11.416, 9.974], [-0.009, 5.702, 9.974], [-2.009, 7.007, 10.027], [1.993, 7.006, 10.027], [-0.01, 10.116, 11.966], [-0.01, 4.402, 11.966], [-2.012, 8.582, 12.016], [1.99, 8.582, 12.016], [-0.012, 5.59, 14.003], [-0.012, 11.303, 14.003], [-2.012, 7.032, 14.059], [1.99, 7.032, 14.059], [-2.014, 5.537, 16.079], [1.988, 5.537, 16.079], [-2.014, 8.349, 16.092], [1.988, 8.349, 16.092], [-0.013, 4.134, 16.106], [-0.013, 9.848, 16.106], [-0.015, 2.644, 18.175], [-0.015, 8.358, 18.175], [-2.016, 6.852, 18.204], [1.986, 6.852, 18.204], [-0.014, 11.093, 18.289], [-0.014, 5.379, 18.289], [-2.017, 8.193, 20.382], [1.985, 8.193, 20.382], [1.985, 5.466, 20.389], [-2.017, 5.466, 20.389], [-0.016, 9.679, 20.4], [-0.016, 3.965, 20.4], [-0.016, 11.048, 22.555], [-0.016, 5.334, 22.555], [-0.017, 2.598, 22.557], [-0.017, 8.312, 22.557], [-2.018, 6.824, 22.559], [1.984, 6.824, 22.559], [-2.018, 8.198, 24.727], [1.984, 8.198, 24.727], [1.984, 5.471, 24.725], [-2.018, 5.471, 24.725], [-0.017, 9.684, 24.717], [-0.017, 3.97, 24.717]]}, "structure_relaxed_in_r2scan": {"lattice_angstrom": [[4.002, 5.714, 0.0], [-4.002, 5.714, 0.0], [3.97, 0.028, 45.113]], "species": ["Al", "Al", "Pt", "Pt", "Al", "Al", "Pt", "Pt", "Al", "Al", "Al", "Al", "P", "P", "Ga", "Ga", "In", "In", "P", "P", "P", "P", "Ga", "Ga", "In", "In", "P", "P", "Ga", "P", "Ga", "P", "P", "In", "P", "In", "Ga", "P", "Ga", "P", "P", "In", "P", "In", "Ga", "P", "Ga", "P", "P", "In", "P", "In", "Ga", "P", "Ga", "P", "P", "P", "In", "In", "Ga", "Ga", "P", "P", "P", "P", "In", "In", "Ga", "Ga", "P", "P", "Al", "Al", "Al", "Al", "Pt", "Pt", "Al", "Al", "Pt", "Pt", "Al", "Al", "Al", "Al", "Al", "Al", "Pt", "Pt", "Al", "Al", "Al", "Al", "Pt", "Pt", "Al", "Al", "Al", "Al", "Pt", "Pt"], "cartesian_positions_angstrom": [[0.015, 11.044, -18.318], [0.015, 5.331, -18.318], [2.016, 6.807, -18.201], [-1.986, 6.807, -18.201], [0.015, 2.629, -18.165], [0.015, 8.343, -18.165], [0.015, 4.134, -16.103], [0.015, 9.848, -16.103], [2.016, 8.344, -16.132], [-1.986, 8.344, -16.132], [-1.986, 5.525, -16.064], [2.016, 5.525, -16.064], [2.015, 7.08, -14.058], [-1.987, 7.08, -14.058], [0.014, 11.337, -14.02], [0.014, 5.623, -14.02], [2.012, 8.608, -12.012], [-1.99, 8.608, -12.012], [0.011, 4.436, -11.97], [0.011, 10.149, -11.97], [2.009, 7.033, -10.02], [-1.994, 7.033, -10.02], [0.008, 5.726, -9.982], [0.008, 11.439, -9.982], [-1.997, 8.572, -8.009], [2.005, 8.572, -8.009], [0.004, 4.416, -7.995], [0.004, 10.129, -7.995], [4.002, 5.714, -6.003], [-2.001, 7.021, -6.003], [0.0, 5.714, -6.003], [2.001, 7.021, -6.003], [0.0, 10.119, -4.002], [2.001, 2.857, -4.002], [0.0, 4.406, -4.002], [-2.001, 2.857, -4.002], [4.002, 5.714, -2.001], [-2.001, 7.021, -2.001], [0.0, 5.714, -2.001], [2.001, 7.021, -2.001], [0.0, 10.119, 0.0], [2.001, 2.857, 0.0], [0.0, 4.406, 0.0], [-2.001, 2.857, 0.0], [4.002, 5.714, 2.001], [-2.001, 7.021, 2.001], [0.0, 5.714, 2.001], [2.001, 7.021, 2.001], [0.0, 10.119, 4.002], [2.001, 2.857, 4.002], [0.0, 4.406, 4.002], [-2.001, 2.857, 4.002], [4.002, 5.714, 6.003], [-2.001, 7.021, 6.003], [0.0, 5.714, 6.003], [2.001, 7.021, 6.003], [-0.004, 10.127, 7.993], [-0.004, 4.413, 7.993], [-2.005, 8.57, 8.01], [1.997, 8.57, 8.01], [-0.007, 11.438, 9.979], [-0.007, 5.724, 9.979], [-2.008, 7.03, 10.019], [1.994, 7.03, 10.019], [-0.009, 10.148, 11.966], [-0.009, 4.434, 11.966], [-2.01, 8.606, 12.009], [1.992, 8.606, 12.009], [-0.012, 5.621, 14.016], [-0.012, 11.334, 14.016], [-2.013, 7.077, 14.052], [1.989, 7.077, 14.052], [-2.014, 5.524, 16.062], [1.988, 5.524, 16.062], [-2.015, 8.344, 16.126], [1.987, 8.344, 16.126], [-0.014, 4.134, 16.098], [-0.014, 9.848, 16.098], [-0.015, 2.635, 18.162], [-0.015, 8.348, 18.162], [-2.016, 6.812, 18.196], [1.986, 6.812, 18.196], [-0.015, 11.05, 18.31], [-0.015, 5.337, 18.31], [-2.017, 8.165, 20.363], [1.985, 8.165, 20.363], [1.985, 5.451, 20.404], [-2.017, 5.451, 20.404], [-0.016, 9.651, 20.402], [-0.016, 3.937, 20.402], [-0.017, 11.022, 22.552], [-0.017, 5.308, 22.552], [-0.017, 2.585, 22.557], [-0.017, 8.299, 22.557], [-2.018, 6.822, 22.554], [1.984, 6.822, 22.554], [-2.018, 8.176, 24.74], [1.984, 8.176, 24.74], [1.984, 5.462, 24.708], [-2.018, 5.462, 24.708], [-0.018, 9.663, 24.707], [-0.018, 3.95, 24.707]]}}, {"contact_face": "(100)", "contact_strains_percent": [1.7, -3.2], "area_angstrom2": 68.6, "formula": "Al33Ga18In22P39Pt20", "electron_barrier_eV": 0.89, "hole_barrier_eV": 0.84, "interface_energy_J_per_m2": 1.02, "rough_electron_barriers_at_the_semiconductors_upper_and_lower_faces_from_the_field_in_its_middle_eV": [1.01, 0.77], "k_mesh": [6, 2, 1], "largest_force_eV_per_angstrom": 0.086, "relaxation_settled": true, "thickest_mixed_layer_angstrom": 0.0, "contact_atoms": 53, "contact_atoms_over_3.6_angstrom_from_the_semiconductors": 31, "structure_from_the_learned_potential": {"lattice_angstrom": [[0.0, 5.714, 0.0], [-12.006, 0.0, 0.0], [-3.082, 0.377, 39.475]], "species": ["Pt", "Pt", "Pt", "Pt", "Al", "Al", "Al", "Al", "Al", "Al", "Al", "Al", "Pt", "Pt", "Pt", "Pt", "Al", "P", "P", "In", "In", "P", "In", "Ga", "P", "P", "P", "Ga", "Ga", "In", "In", "In", "P", "P", "P", "Ga", "P", "Ga", "P", "Ga", "P", "P", "In", "P", "In", "P", "In", "Ga", "P", "Ga", "P", "Ga", "P", "P", "In", "P", "In", "P", "In", "Ga", "P", "Ga", "P", "Ga", "P", "P", "In", "P", "In", "P", "In", "Ga", "P", "Ga", "P", "Ga", "P", "P", "P", "P", "In", "In", "In", "Ga", "Ga", "P", "P", "P", "Ga", "P", "In", "In", "P", "In", "P", "In", "Pt", "Pt", "Pt", "Pt", "Al", "Al", "Al", "Al", "Al", "Al", "Al", "Al", "Pt", "Pt", "Pt", "Pt", "Al", "Al", "Al", "Al", "Al", "Al", "Al", "Al", "Pt", "Pt", "Pt", "Pt", "Al", "Al", "Al", "Al", "Al", "Al", "Al", "Al"], "cartesian_positions_angstrom": [[-9.706, 3.301, -16.731], [-0.734, 0.404, -16.718], [-6.717, 0.466, -16.688], [-3.7, 3.297, -16.665], [-8.299, 4.817, -15.272], [-11.235, 4.702, -15.262], [-11.198, 1.814, -15.257], [-5.244, 4.719, -15.21], [-2.225, 1.853, -15.183], [-8.232, 1.881, -15.163], [-5.244, 1.884, -15.139], [-2.171, 4.675, -15.123], [-6.85, 3.437, -13.8], [-9.77, 0.417, -13.74], [-3.721, 0.376, -13.703], [-0.536, 3.196, -13.671], [-1.566, 1.047, -12.626], [-11.756, 5.2, -12.459], [-8.348, 4.646, -12.366], [-10.035, 2.709, -12.245], [-5.07, 2.223, -12.197], [-4.037, 4.596, -11.885], [-1.79, 3.601, -11.327], [-8.044, 5.692, -10.18], [-2.018, 1.244, -10.07], [-9.987, 1.405, -10.027], [-6.048, 1.325, -10.028], [-11.911, 5.753, -9.994], [-4.138, 5.681, -9.809], [-6.072, 2.86, -8.02], [-9.96, 2.881, -7.992], [-1.965, 2.848, -8.007], [-8.008, 4.473, -8.064], [-11.979, 4.414, -8.013], [-4.01, 4.337, -7.913], [-8.004, 0.0, -6.003], [-10.005, 1.308, -6.003], [-4.002, 0.0, -6.003], [-6.003, 1.308, -6.003], [0.0, 0.0, -6.003], [-2.001, 1.308, -6.003], [-8.004, 4.406, -4.002], [-10.005, 2.857, -4.002], [-4.002, 4.406, -4.002], [-6.003, 2.857, -4.002], [0.0, 4.406, -4.002], [-2.001, 2.857, -4.002], [-8.004, 0.0, -2.001], [-10.005, 1.308, -2.001], [-4.002, 0.0, -2.001], [-6.003, 1.308, -2.001], [0.0, 0.0, -2.001], [-2.001, 1.308, -2.001], [-8.004, 4.406, 0.0], [-10.005, 2.857, 0.0], [-4.002, 4.406, 0.0], [-6.003, 2.857, 0.0], [0.0, 4.406, 0.0], [-2.001, 2.857, 0.0], [-8.004, 0.0, 2.001], [-10.005, 1.308, 2.001], [-4.002, 0.0, 2.001], [-6.003, 1.308, 2.001], [0.0, 0.0, 2.001], [-2.001, 1.308, 2.001], [-8.004, 4.406, 4.002], [-10.005, 2.857, 4.002], [-4.002, 4.406, 4.002], [-6.003, 2.857, 4.002], [0.0, 4.406, 4.002], [-2.001, 2.857, 4.002], [-8.004, 0.0, 6.003], [-10.005, 1.308, 6.003], [-4.002, 0.0, 6.003], [-6.003, 1.308, 6.003], [0.0, 0.0, 6.003], [-2.001, 1.308, 6.003], [-4.012, 4.403, 7.943], [-12.005, 4.358, 7.97], [-8.015, 4.436, 8.059], [-2.006, 2.847, 8.007], [-6.038, 2.869, 8.016], [-9.984, 2.854, 8.035], [-4.001, 5.828, 9.838], [-11.968, 5.587, 9.983], [-1.923, 1.286, 9.993], [-10.022, 1.242, 10.007], [-6.044, 1.351, 10.042], [-8.005, 5.688, 10.141], [-3.959, 4.165, 11.545], [-1.743, 2.891, 12.023], [-6.211, 2.903, 12.122], [-11.885, 4.718, 12.28], [-10.722, 1.84, 12.344], [-7.884, 4.841, 12.417], [-3.806, 0.62, 13.079], [-9.8, 3.902, 13.673], [-0.882, 0.781, 13.776], [-6.651, 0.759, 13.841], [-3.83, 3.578, 13.939], [-8.306, 2.317, 15.089], [-11.292, 2.33, 15.186], [-8.278, 5.147, 15.241], [-11.322, 5.147, 15.244], [-2.259, 2.207, 15.372], [-2.295, 5.047, 15.365], [-5.33, 2.2, 15.405], [-5.282, 5.045, 15.421], [-9.788, 0.879, 16.68], [-6.857, 3.674, 16.783], [-0.747, 3.685, 16.788], [-3.784, 0.782, 16.888], [-8.321, 2.249, 18.269], [-5.338, 5.082, 18.328], [-2.265, 2.252, 18.304], [-11.25, 5.138, 18.247], [-5.327, 2.245, 18.306], [-2.258, 5.079, 18.322], [-11.268, 2.256, 18.266], [-8.335, 5.139, 18.255], [-9.785, 3.691, 19.776], [-6.833, 0.82, 19.79], [-3.804, 3.66, 19.786], [-0.758, 0.82, 19.775], [-8.299, 5.106, 21.297], [-5.308, 2.235, 21.286], [-2.29, 5.101, 21.248], [-11.283, 2.259, 21.265], [-5.323, 5.088, 21.275], [-2.296, 2.23, 21.27], [-11.274, 5.117, 21.261], [-8.298, 2.267, 21.297]]}, "structure_relaxed_in_r2scan": {"lattice_angstrom": [[0.0, 5.714, 0.0], [-12.006, 0.0, 0.0], [-3.08, 0.372, 39.436]], "species": ["Pt", "Pt", "Pt", "Pt", "Al", "Al", "Al", "Al", "Al", "Al", "Al", "Al", "Pt", "Pt", "Pt", "Pt", "Al", "P", "P", "In", "In", "P", "In", "Ga", "P", "P", "P", "Ga", "Ga", "In", "In", "In", "P", "P", "P", "Ga", "P", "Ga", "P", "Ga", "P", "P", "In", "P", "In", "P", "In", "Ga", "P", "Ga", "P", "Ga", "P", "P", "In", "P", "In", "P", "In", "Ga", "P", "Ga", "P", "Ga", "P", "P", "In", "P", "In", "P", "In", "Ga", "P", "Ga", "P", "Ga", "P", "P", "P", "P", "In", "In", "In", "Ga", "Ga", "P", "P", "P", "Ga", "P", "In", "In", "P", "In", "P", "In", "Pt", "Pt", "Pt", "Pt", "Al", "Al", "Al", "Al", "Al", "Al", "Al", "Al", "Pt", "Pt", "Pt", "Pt", "Al", "Al", "Al", "Al", "Al", "Al", "Al", "Al", "Pt", "Pt", "Pt", "Pt", "Al", "Al", "Al", "Al", "Al", "Al", "Al", "Al"], "cartesian_positions_angstrom": [[-9.703, 3.294, -16.718], [-0.739, 0.414, -16.739], [-6.726, 0.469, -16.657], [-3.714, 3.307, -16.666], [-8.328, 4.82, -15.259], [-11.256, 4.698, -15.29], [-11.207, 1.806, -15.268], [-5.238, 4.718, -15.214], [-2.239, 1.85, -15.197], [-8.242, 1.887, -15.148], [-5.234, 1.892, -15.123], [-2.163, 4.674, -15.148], [-6.854, 3.459, -13.804], [-9.798, 0.401, -13.755], [-3.721, 0.373, -13.717], [-0.558, 3.171, -13.723], [-1.54, 1.02, -12.689], [-11.806, 5.123, -12.376], [-8.344, 4.658, -12.352], [-10.057, 2.712, -12.266], [-5.098, 2.2, -12.216], [-4.091, 4.579, -11.885], [-1.871, 3.526, -11.396], [-8.027, 5.686, -10.171], [-1.999, 1.259, -10.036], [-9.966, 1.411, -10.027], [-6.028, 1.324, -10.019], [-11.889, 5.758, -9.982], [-4.106, 5.692, -9.822], [-6.059, 2.866, -8.019], [-9.95, 2.879, -7.99], [-1.958, 2.845, -7.996], [-8.003, 4.475, -8.058], [-11.976, 4.407, -8.014], [-3.996, 4.341, -7.92], [-8.004, 0.0, -6.003], [-10.005, 1.308, -6.003], [-4.002, 0.0, -6.003], [-6.003, 1.308, -6.003], [0.0, 0.0, -6.003], [-2.001, 1.308, -6.003], [-8.004, 4.406, -4.002], [-10.005, 2.857, -4.002], [-4.002, 4.406, -4.002], [-6.003, 2.857, -4.002], [0.0, 4.406, -4.002], [-2.001, 2.857, -4.002], [-8.004, 0.0, -2.001], [-10.005, 1.308, -2.001], [-4.002, 0.0, -2.001], [-6.003, 1.308, -2.001], [0.0, 0.0, -2.001], [-2.001, 1.308, -2.001], [-8.004, 4.406, 0.0], [-10.005, 2.857, 0.0], [-4.002, 4.406, 0.0], [-6.003, 2.857, 0.0], [0.0, 4.406, 0.0], [-2.001, 2.857, 0.0], [-8.004, 0.0, 2.001], [-10.005, 1.308, 2.001], [-4.002, 0.0, 2.001], [-6.003, 1.308, 2.001], [0.0, 0.0, 2.001], [-2.001, 1.308, 2.001], [-8.004, 4.406, 4.002], [-10.005, 2.857, 4.002], [-4.002, 4.406, 4.002], [-6.003, 2.857, 4.002], [0.0, 4.406, 4.002], [-2.001, 2.857, 4.002], [-8.004, 0.0, 6.003], [-10.005, 1.308, 6.003], [-4.002, 0.0, 6.003], [-6.003, 1.308, 6.003], [0.0, 0.0, 6.003], [-2.001, 1.308, 6.003], [-4.007, 4.405, 7.949], [-12.001, 4.369, 7.978], [-8.008, 4.439, 8.059], [-1.998, 2.853, 8.008], [-6.034, 2.869, 8.015], [-9.981, 2.856, 8.042], [-3.992, 5.826, 9.848], [-11.962, 5.592, 10.005], [-1.922, 1.301, 9.994], [-10.009, 1.247, 10.021], [-6.032, 1.356, 10.04], [-7.995, 5.673, 10.146], [-3.933, 4.158, 11.53], [-1.712, 2.875, 12.054], [-6.17, 2.887, 12.13], [-11.882, 4.688, 12.262], [-10.686, 1.764, 12.397], [-7.872, 4.798, 12.4], [-3.784, 0.632, 13.084], [-9.794, 3.917, 13.669], [-0.877, 0.768, 13.802], [-6.699, 0.745, 13.854], [-3.862, 3.554, 13.923], [-8.342, 2.325, 15.109], [-11.296, 2.319, 15.175], [-8.292, 5.143, 15.25], [-11.34, 5.119, 15.244], [-2.248, 2.194, 15.354], [-2.309, 5.028, 15.362], [-5.365, 2.185, 15.395], [-5.302, 5.027, 15.418], [-9.807, 0.863, 16.672], [-6.886, 3.664, 16.78], [-0.754, 3.666, 16.782], [-3.804, 0.779, 16.839], [-8.348, 2.239, 18.267], [-5.34, 5.077, 18.299], [-2.288, 2.25, 18.264], [-11.269, 5.12, 18.252], [-5.333, 2.25, 18.27], [-2.258, 5.074, 18.286], [-11.266, 2.254, 18.252], [-8.357, 5.128, 18.256], [-9.795, 3.681, 19.778], [-6.833, 0.821, 19.756], [-3.81, 3.665, 19.762], [-0.771, 0.829, 19.744], [-8.307, 5.109, 21.262], [-5.315, 2.243, 21.261], [-2.288, 5.094, 21.214], [-11.286, 2.244, 21.234], [-5.33, 5.089, 21.241], [-2.297, 2.233, 21.242], [-11.286, 5.125, 21.239], [-8.305, 2.258, 21.282]]}}, {"contact_face": "(110)", "contact_strains_percent": [-3.2, -4.2], "area_angstrom2": 68.6, "formula": "Al42Ga24In21P45Pt21", "electron_barrier_eV": 0.79, "hole_barrier_eV": 0.95, "interface_energy_J_per_m2": 0.98, "k_mesh": [4, 4, 1], "largest_force_eV_per_angstrom": 0.055, "relaxation_settled": true, "thickest_mixed_layer_angstrom": 0.0, "contact_atoms": 63, "contact_atoms_over_3.6_angstrom_from_the_semiconductors": 45, "structure_from_the_learned_potential": {"lattice_angstrom": [[4.002, 5.714, 0.0], [-8.004, 5.714, 0.0], [1.322, -3.869, 45.235]], "species": ["Al", "Pt", "Al", "Pt", "Al", "Al", "Pt", "Al", "Al", "Al", "Al", "Pt", "Pt", "Al", "Al", "Al", "Al", "Pt", "P", "P", "Ga", "P", "Ga", "Ga", "In", "In", "In", "P", "P", "P", "P", "P", "P", "Ga", "Ga", "Ga", "In", "In", "In", "P", "P", "P", "Ga", "P", "Ga", "P", "Ga", "P", "P", "In", "P", "In", "P", "In", "Ga", "P", "Ga", "P", "Ga", "P", "P", "In", "P", "In", "P", "In", "Ga", "P", "Ga", "P", "Ga", "P", "P", "In", "P", "In", "P", "In", "Ga", "P", "Ga", "P", "Ga", "P", "P", "P", "P", "In", "In", "In", "Ga", "Ga", "Ga", "P", "P", "P", "P", "P", "P", "In", "In", "In", "Ga", "Ga", "P", "Ga", "P", "P", "Pt", "Al", "Al", "Al", "Al", "Pt", "Pt", "Al", "Al", "Al", "Al", "Pt", "Al", "Al", "Pt", "Al", "Pt", "Al", "Al", "Al", "Al", "Al", "Al", "Al", "Pt", "Pt", "Pt", "Al", "Al", "Al", "Al", "Al", "Al", "Pt", "Pt", "Pt", "Al", "Al", "Al", "Al", "Al", "Al", "Pt", "Pt", "Pt"], "cartesian_positions_angstrom": [[-2.86, 10.544, -18.36], [0.508, 5.314, -18.317], [1.238, 7.696, -18.292], [-6.127, 7.222, -18.306], [-5.418, 9.614, -18.332], [-0.211, 2.914, -18.278], [-0.837, 9.093, -18.239], [-4.095, 5.784, -18.208], [-1.562, 6.709, -18.196], [0.585, 1.089, -16.229], [-3.503, 3.848, -16.174], [-4.095, 10.112, -16.206], [-1.529, 2.382, -16.134], [-0.75, 4.726, -16.174], [1.785, 5.64, -16.173], [-4.827, 7.767, -16.153], [-2.09, 8.704, -16.06], [-2.826, 6.213, -15.99], [-1.511, 7.26, -14.242], [-6.078, 7.022, -14.103], [-4.299, 5.458, -14.097], [2.25, 7.098, -13.984], [0.286, 5.745, -13.937], [-4.012, 11.139, -13.902], [-1.995, 8.468, -12.053], [-6.034, 8.556, -12.053], [-1.99, 2.957, -12.027], [-4.043, 4.42, -12.0], [0.038, 4.468, -11.974], [-3.974, 10.013, -11.872], [-6.012, 7.01, -10.035], [2.026, 7.06, -10.033], [-1.986, 6.983, -10.01], [-4.012, 5.709, -9.993], [0.045, 5.733, -9.966], [-4.004, 11.422, -9.955], [-1.999, 8.562, -8.014], [-6.002, 8.558, -8.013], [-1.99, 2.864, -8.0], [-4.002, 4.402, -8.005], [0.015, 4.408, -7.995], [-4.002, 10.109, -7.985], [-4.002, 5.714, -6.003], [-2.001, 7.021, -6.003], [4.002, 5.714, -6.003], [-6.003, 7.021, -6.003], [0.0, 5.714, -6.003], [2.001, 7.021, -6.003], [-4.002, 4.406, -4.002], [-2.001, 8.57, -4.002], [-4.002, 10.119, -4.002], [2.001, 2.857, -4.002], [0.0, 4.406, -4.002], [-2.001, 2.857, -4.002], [-4.002, 5.714, -2.001], [-2.001, 7.021, -2.001], [4.002, 5.714, -2.001], [-6.003, 7.021, -2.001], [0.0, 5.714, -2.001], [2.001, 7.021, -2.001], [-4.002, 4.406, 0.0], [-2.001, 8.57, 0.0], [-4.002, 10.119, 0.0], [2.001, 2.857, 0.0], [0.0, 4.406, 0.0], [-2.001, 2.857, 0.0], [-4.002, 5.714, 2.001], [-2.001, 7.021, 2.001], [4.002, 5.714, 2.001], [-6.003, 7.021, 2.001], [0.0, 5.714, 2.001], [2.001, 7.021, 2.001], [-4.002, 4.406, 4.002], [-2.001, 8.57, 4.002], [-4.002, 10.119, 4.002], [2.001, 2.857, 4.002], [0.0, 4.406, 4.002], [-2.001, 2.857, 4.002], [-4.002, 5.714, 6.003], [-2.001, 7.021, 6.003], [4.002, 5.714, 6.003], [-6.003, 7.021, 6.003], [0.0, 5.714, 6.003], [2.001, 7.021, 6.003], [-4.011, 10.102, 7.979], [0.007, 4.403, 7.992], [-4.011, 4.395, 8.001], [-1.998, 2.859, 8.003], [-6.012, 8.553, 8.014], [-2.008, 8.555, 8.018], [-4.02, 11.413, 9.95], [0.029, 5.724, 9.967], [-4.027, 5.702, 9.988], [-2.002, 6.975, 10.014], [2.011, 7.049, 10.033], [-6.028, 6.999, 10.033], [-3.999, 9.997, 11.861], [0.016, 4.455, 11.973], [-4.063, 4.403, 11.991], [-2.009, 2.939, 12.031], [-6.059, 8.54, 12.053], [-2.019, 8.456, 12.061], [-4.044, 11.118, 13.891], [0.263, 5.718, 13.945], [2.221, 7.077, 13.986], [-4.299, 5.45, 14.08], [-6.102, 6.99, 14.093], [-1.532, 7.237, 14.244], [-2.846, 6.169, 15.987], [-2.118, 8.663, 16.07], [-4.847, 7.724, 16.141], [1.751, 5.595, 16.178], [-0.771, 4.679, 16.179], [-1.555, 2.333, 16.151], [-4.124, 10.076, 16.187], [-3.523, 3.802, 16.172], [0.564, 1.051, 16.219], [-1.579, 6.664, 18.189], [-4.113, 5.74, 18.203], [-0.847, 9.046, 18.245], [-0.238, 2.862, 18.293], [-5.441, 9.566, 18.312], [-6.148, 7.173, 18.295], [1.22, 7.64, 18.312], [0.483, 5.26, 18.336], [-2.876, 10.492, 18.335], [-7.451, 6.708, 20.453], [-0.782, 4.787, 20.477], [-2.112, 8.592, 20.426], [-4.876, 7.625, 20.452], [1.785, 5.722, 20.485], [-3.562, 3.817, 20.409], [-1.504, 2.402, 20.488], [-2.83, 6.202, 20.388], [-4.164, 10.02, 20.486], [1.227, 7.641, 22.654], [-4.11, 5.741, 22.564], [-5.454, 9.554, 22.632], [-0.221, 2.858, 22.654], [-1.55, 6.676, 22.568], [-2.874, 10.48, 22.627], [-0.822, 9.062, 22.591], [-6.166, 7.16, 22.617], [0.497, 5.252, 22.65], [-2.107, 8.605, 24.762], [-7.451, 6.695, 24.778], [-0.78, 4.77, 24.806], [-3.543, 3.813, 24.76], [-4.874, 7.622, 24.766], [1.772, 5.713, 24.827], [-4.164, 10.019, 24.784], [-1.501, 2.384, 24.843], [-2.824, 6.205, 24.723]]}, "structure_relaxed_in_r2scan": {"lattice_angstrom": [[4.002, 5.714, 0.0], [-8.004, 5.714, 0.0], [1.291, -3.882, 45.221]], "species": ["Al", "Pt", "Al", "Pt", "Al", "Al", "Pt", "Al", "Al", "Al", "Al", "Pt", "Pt", "Al", "Al", "Al", "Al", "Pt", "P", "P", "Ga", "P", "Ga", "Ga", "In", "In", "In", "P", "P", "P", "P", "P", "P", "Ga", "Ga", "Ga", "In", "In", "In", "P", "P", "P", "Ga", "P", "Ga", "P", "Ga", "P", "P", "In", "P", "In", "P", "In", "Ga", "P", "Ga", "P", "Ga", "P", "P", "In", "P", "In", "P", "In", "Ga", "P", "Ga", "P", "Ga", "P", "P", "In", "P", "In", "P", "In", "Ga", "P", "Ga", "P", "Ga", "P", "P", "P", "P", "In", "In", "In", "Ga", "Ga", "Ga", "P", "P", "P", "P", "P", "P", "In", "In", "In", "Ga", "Ga", "P", "Ga", "P", "P", "Pt", "Al", "Al", "Al", "Al", "Pt", "Pt", "Al", "Al", "Al", "Al", "Pt", "Al", "Al", "Pt", "Al", "Pt", "Al", "Al", "Al", "Al", "Al", "Al", "Al", "Pt", "Pt", "Pt", "Al", "Al", "Al", "Al", "Al", "Al", "Pt", "Pt", "Pt", "Al", "Al", "Al", "Al", "Al", "Al", "Pt", "Pt", "Pt"], "cartesian_positions_angstrom": [[-2.85, 10.526, -18.356], [0.531, 5.33, -18.312], [1.257, 7.703, -18.308], [-6.128, 7.202, -18.318], [-5.414, 9.597, -18.332], [-0.196, 2.924, -18.282], [-0.84, 9.057, -18.256], [-4.098, 5.754, -18.229], [-1.572, 6.676, -18.207], [0.567, 1.069, -16.261], [-3.528, 3.824, -16.19], [-4.099, 10.092, -16.224], [-1.523, 2.397, -16.145], [-0.742, 4.731, -16.211], [1.813, 5.659, -16.183], [-4.823, 7.739, -16.197], [-2.13, 8.623, -16.116], [-2.844, 6.16, -15.997], [-1.551, 7.263, -14.223], [-6.08, 7.048, -14.128], [-4.296, 5.47, -14.068], [2.244, 7.078, -13.982], [0.248, 5.745, -13.955], [-4.018, 11.136, -13.927], [-1.998, 8.484, -12.04], [-6.038, 8.563, -12.065], [-1.993, 2.948, -12.03], [-4.037, 4.423, -11.97], [0.03, 4.467, -11.974], [-3.978, 10.025, -11.882], [-6.014, 7.022, -10.038], [2.024, 7.055, -10.035], [-1.985, 6.992, -10.003], [-4.012, 5.725, -9.98], [0.039, 5.727, -9.969], [-4.002, 11.424, -9.965], [-1.999, 8.566, -8.015], [-6.002, 8.559, -8.018], [-1.991, 2.86, -8.009], [-4.0, 4.406, -7.998], [0.014, 4.409, -7.99], [-4.002, 10.115, -7.984], [-4.002, 5.714, -6.003], [-2.001, 7.021, -6.003], [4.002, 5.714, -6.003], [-6.003, 7.021, -6.003], [0.0, 5.714, -6.003], [2.001, 7.021, -6.003], [-4.002, 4.406, -4.002], [-2.001, 8.57, -4.002], [-4.002, 10.119, -4.002], [2.001, 2.857, -4.002], [0.0, 4.406, -4.002], [-2.001, 2.857, -4.002], [-4.002, 5.714, -2.001], [-2.001, 7.021, -2.001], [4.002, 5.714, -2.001], [-6.003, 7.021, -2.001], [0.0, 5.714, -2.001], [2.001, 7.021, -2.001], [-4.002, 4.406, 0.0], [-2.001, 8.57, 0.0], [-4.002, 10.119, 0.0], [2.001, 2.857, 0.0], [0.0, 4.406, 0.0], [-2.001, 2.857, 0.0], [-4.002, 5.714, 2.001], [-2.001, 7.021, 2.001], [4.002, 5.714, 2.001], [-6.003, 7.021, 2.001], [0.0, 5.714, 2.001], [2.001, 7.021, 2.001], [-4.002, 4.406, 4.002], [-2.001, 8.57, 4.002], [-4.002, 10.119, 4.002], [2.001, 2.857, 4.002], [0.0, 4.406, 4.002], [-2.001, 2.857, 4.002], [-4.002, 5.714, 6.003], [-2.001, 7.021, 6.003], [4.002, 5.714, 6.003], [-6.003, 7.021, 6.003], [0.0, 5.714, 6.003], [2.001, 7.021, 6.003], [-4.007, 10.112, 7.98], [0.009, 4.408, 7.992], [-4.005, 4.402, 7.995], [-1.995, 2.857, 8.011], [-6.008, 8.558, 8.017], [-2.004, 8.563, 8.016], [-4.009, 11.42, 9.958], [0.032, 5.725, 9.974], [-4.018, 5.723, 9.973], [-1.992, 6.989, 10.004], [2.018, 7.051, 10.037], [-6.022, 7.018, 10.034], [-3.988, 10.019, 11.873], [0.022, 4.467, 11.983], [-4.042, 4.414, 11.958], [-1.996, 2.942, 12.033], [-6.049, 8.56, 12.059], [-2.008, 8.479, 12.041], [-4.03, 11.13, 13.914], [0.245, 5.745, 13.968], [2.24, 7.078, 13.99], [-4.275, 5.48, 14.043], [-6.08, 7.037, 14.109], [-1.552, 7.265, 14.227], [-2.853, 6.132, 15.994], [-2.149, 8.594, 16.136], [-4.844, 7.704, 16.179], [1.791, 5.631, 16.204], [-0.751, 4.7, 16.23], [-1.535, 2.366, 16.163], [-4.127, 10.054, 16.196], [-3.53, 3.794, 16.202], [0.551, 1.03, 16.237], [-1.58, 6.646, 18.212], [-4.108, 5.721, 18.221], [-0.841, 9.026, 18.259], [-0.216, 2.874, 18.306], [-5.441, 9.551, 18.305], [-6.148, 7.152, 18.292], [1.241, 7.654, 18.321], [0.51, 5.285, 18.348], [-2.869, 10.47, 18.331], [-7.452, 6.703, 20.452], [-0.783, 4.787, 20.455], [-2.107, 8.595, 20.421], [-4.88, 7.621, 20.449], [1.785, 5.721, 20.504], [-3.559, 3.818, 20.406], [-1.492, 2.403, 20.492], [-2.828, 6.207, 20.397], [-4.17, 10.015, 20.484], [1.208, 7.63, 22.631], [-4.116, 5.74, 22.552], [-5.462, 9.551, 22.625], [-0.237, 2.843, 22.67], [-1.552, 6.678, 22.577], [-2.881, 10.473, 22.615], [-0.831, 9.071, 22.571], [-6.174, 7.158, 22.617], [0.482, 5.232, 22.648], [-2.125, 8.594, 24.735], [-7.462, 6.689, 24.784], [-0.806, 4.748, 24.788], [-3.56, 3.797, 24.751], [-4.884, 7.621, 24.763], [1.744, 5.692, 24.829], [-4.176, 10.023, 24.764], [-1.529, 2.358, 24.82], [-2.846, 6.192, 24.709]]}}], "notes_on_the_results": {"notes": ["the search could add or remove atoms at the chemical potentials given, as if from a reservoir, and the interface energy includes what that gained; had the two crystals been their only source, with pure elements left over or the alloy's proportions shifted, the same cells would give 1.09 J/m², or less if those elements reacted in turn"]}, "run_times": ["structure search with the learned potential PET-MAD, 3 runs (102 to 153 atoms): 567 to 770 s each on 16 vCPUs (AMD EPYC).", "r²SCAN relaxation in our DFT code, 3 runs (102 to 153 atoms): 82 to 110 s each on 16 vCPUs (AMD EPYC, Intel Xeon).", "r²SCAN single point in our DFT code (102 atoms): 235 s on 16 vCPUs (AMD EPYC).", "r²SCAN single point in our DFT code, 2 runs (132 to 153 atoms): 140 to 190 s each on 16 vCPUs (Intel Xeon)."]}